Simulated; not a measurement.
{"formula": "Cu3NbS4", "space_group": "P-43m", "property": "the gap in a hybrid whose exact exchange follows the crystal's screening at every distance", "method": {"name": "a range-separated dielectric-dependent hybrid, starting from the crystal as relaxed in r²SCAN", "program": "dft", "run_in": "DD-RSH-CAM with spin–orbit coupling", "in_general": "DD-RSH-CAM (Chen et al., 2018, Phys. Rev. Materials 2, 073803) has full exact exchange at short range, and at long range a share 1/ε∞, by r²SCAN. Elements beyond Ni bring spin–orbit coupling, except beside some lanthanides. Zero-point motion is omitted. On 37 semiconductors without O or Cu, at measured cells, its mean error was 0.16 eV, and plain HSE06's 0.22. Many oxides' gaps are 0.5 to 1 eV too wide. The DFT code gives the permittivity, the screening and the levels. Our own scripts fit the range, and find the band edges, taking levels between the k-mesh's points from a like hybrid of shorter range.", "caveats": ["Where a band edge is made of d levels whose shell isn't full, DD-RSH-CAM's gap can be far too wide: by 1 to 3 eV in the monoxides from MnO to NiO (Liu et al., 2020, J. Phys.: Condens. Matter 32, 015502). In our tests it is 0.7 eV too wide in TiO₂, whose shell is empty, and in LiCoO₂, whose cobalt has no moment, it is 6.5 eV where HSE06 gives 4.2. In our tests DD-RSH-CAM gives Cu₂O its measured gap, but makes those of CuCl, CuBr and CuI 0.5 to 0.8 eV too wide."]}, "notes": ["The DFT code calculated the crystal as relaxed in r²SCAN, with no atom moved, and made its orbitals self-consistent in the dielectric-dependent hybrid DD-RSH-CAM. Here its share of exact exchange falls from 100% at short range to 16.3% at long range, and the rest is PBE's. The share is half way down when two electrons are 0.37 Å apart.", "The share at long range is the inverse of the electronic permittivity, which by perturbation theory in r²SCAN is 6.12.", "Where a band edge is made of d levels whose shell isn't full, DD-RSH-CAM's gap can be far too wide: by 1 to 3 eV in the monoxides from MnO to NiO (Liu et al., 2020, J. Phys.: Condens. Matter 32, 015502). In our tests it is 0.7 eV too wide in TiO₂, whose shell is empty, and in LiCoO₂, whose cobalt has no moment, it is 6.5 eV where HSE06 gives 4.2. In our tests DD-RSH-CAM gives Cu₂O its measured gap, but makes those of CuCl, CuBr and CuI 0.5 to 0.8 eV too wide."], "structure": {"cell": {"a": 5.485}, "sites": [["Cu", "3c", 0, 0.5, 0.5], ["Nb", "1b", 0.5, 0.5, 0.5], ["S", "4e", 0.2568, 0.2568, 0.2568]], "relaxed_in": "r²SCAN", "starting_structure": "a measured one from the Crystallography Open Database"}, "values": {"band_gap_by_DD-RSH-CAM_in_eV": 3.21, "excess_of_the_least_direct_gap_over_the_band_gap_by_DD-RSH-CAM_in_eV": 0.55, "electronic_permittivity_by_r²SCAN": 6.12, "inverse_range_of_the_screening_in_Å⁻¹": 1.28}, "notes_on_the_results": {"notes": ["The inverse range, μ = 1.28 Å⁻¹, is fitted to the screening, as calculated at 738 wavevectors in the random-phase approximation on r²SCAN's bands.", "Band gap in DD-RSH-CAM, with spin–orbit coupling: 3.21 eV, indirect, from R to X. The least direct gap is 3.76 eV, at a point near k = (0.5, 0.5, 0.24). Without the coupling the band gap is 3.23 eV. Here k is in the reciprocal axes of the conventional cell."]}, "run_times": {"this_calculation": ["r²SCAN DFPT permittivity and Born charges with their ground state (8 atoms, 5×5×5 k-mesh, further k-points of its own for the field's response): 14 s on 4 vCPUs (AMD EPYC).", "RPA@r²SCAN dielectric matrix at one q-point with its ground state (8 atoms, 4 k-points, 688 empty bands, 150 eV screening cutoff): 9 s on 16 vCPUs (AMD EPYC).", "DD-RSH-CAM single point (8 atoms, 54 k-points): 27 s on 16 vCPUs (AMD EPYC).", "DD-RSH-CAM's screened stand-in single point with band energies (8 atoms, 54 k-points, bands at 6 k-points): 37 s on 16 vCPUs (AMD EPYC).", "r²SCAN+SOC single point with band energies (8 atoms, 32 k-points, with a search for the band edges over many further k-points): 6 s on 16 vCPUs (AMD EPYC).", "DD-RSH-CAM+SOC single point (8 atoms, 54 k-points): 96 s on 16 vCPUs (AMD EPYC).", "DD-RSH-CAM's screened stand-in+SOC single point with band energies (8 atoms, 54 k-points, bands at 2 k-points): 2.2 min on 16 vCPUs (AMD EPYC).", "Together these used 83 vCPU-minutes."]}}